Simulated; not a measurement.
{"formula": "AgCuS", "space_group": "Pnma", "property": "point defect", "of": {"defect": "Cl on S's site"}, "method": {"name": "HSE06 supercell at one k-point, with the atoms held where r²SCAN left them after a search in PBEsol, and corrected for its size", "program": "VASP 6.6.1, with our DFT code for the band gap and the permittivities, and pydefect 0.10.1 for the correction"}, "notes": ["Charges from +1 to −1 were calculated, in a supercell of 48 atoms whose images lie 10.3 Å apart. There, at one mean-value k-point, away from Γ, VASP relaxed twelve defect structures with PBEsol, and then, with r²SCAN, the best at each charge that the defect held. A relaxation stops, often at its first step in the second functional, once it is predicted to gain under 4 meV more in the first or 8 meV in the second, and that gain is counted. One that runs out of steps may have up to 50 meV left. The size correction (after Kumagai and Oba) uses a static permittivity of 12 to 22 by axis.", "Only the nearest neighbours are listed, so longer bonds may be left out.", "The remaining notes are on the crystal's structure and ground state.", "A measured crystal that otherwise matches it is reported with a distortion to a lower symmetry, which the calculated one lacks.", "r²SCAN puts Cu's and Ag's filled d levels too high, so such a compound's gap is typically 0.6 to 1.1 eV too narrow, and can close."], "caution": "Some of these results are doubtful; see the notes after them.", "values": {"host_band_gap_eV": 1.22, "stable_charges": [1, -1], "transition_levels": [{"charges": "+1/-1", "above_valence_band_eV": 0.85, "below_conduction_band_eV": 0.37}]}, "structure": {"cell": {"a": 8.156, "b": 3.98, "c": 6.577}, "sites": [["Ag", "4c", 0.0127, 0.25, 0.1787], ["Cu", "4c", 0.24, 0.25, 0.8015], ["S", "4c", 0.2268, 0.25, 0.4519]], "relaxed_in": "r²SCAN", "starting_structure": "a measured one from the Crystallography Open Database"}, "ground_state": {"method": "r²SCAN", "program": "our DFT code", "energy_above_hull_meV_per_atom": 17, "magnetic_order": "none"}, "notes_on_the_results": {"notes": ["VASP then ran HSE06 on three of the defect's structures and on the perfect cell, with the atoms held. Those are the states that were stable in r²SCAN or might become so, and the hybrid hasn't tested any other charge. The valence-band top is the perfect cell's highest level, moved by r²SCAN's step from its k-point to the true top, and the gap of 1.2 eV is HSE06's by our DFT code.", "As the Fermi level rises through the gap, the defect's charge goes from +1 to −1. (+1/−1) lies 0.85 eV above the valence-band top and 0.37 eV below the conduction-band bottom. It takes more than one electron at once (negative U), and there the charge 0 lies 0.16 eV higher.", "Counting from the valence-band top, the study from r²SCAN's energies, in the same gap, has (+1/−1) at 0.88 eV.", "At a charge of +1, it has 3 Cu at 2.40 to 2.73 Å and 2 Ag at 2.63 to 2.68 Å, where S had 3 Cu at 2.24 to 2.30 Å and 2 Ag at 2.50 Å. At a charge of −1, it has 3 Cu at 2.43 to 2.73 Å and 1 Ag at 2.60 Å, where S had 3 Cu at 2.24 to 2.30 Å and 2 Ag at 2.50 Å (of which 1 Ag is now 3.52 Å away), and lies 1.0 Å off the site, and 2 Ag atoms have moved 0.6 to 0.8 Å off their sites.", "At a charge of −1 at least one starting structure didn't settle, or rearranged the whole cell, and is left out.", "The remaining notes are on the crystal's structure and ground state.", "The crystal's relaxation began in space group Pmc2_1 with 12 atoms in the primitive cell, and ended within 0.03 Å of the higher symmetry of space group Pnma."], "on_the_method": {"known_error": "Twenty donors' levels were 0.13 eV from measured ones on average, but the eight deeper than 0.1 eV were 0.3 off and the worst 1.2."}}, "run_times": {"this_property": ["Our DFT code, r²SCAN single point (12 atoms, 54 k-points): 10 s on 4 vCPUs (AMD EPYC).", "Our DFT code, HSE06 single point with band energies (12 atoms, 72 k-points, bands at 2 k-points): 2.3 min on 16 vCPUs (AMD EPYC).", "Our DFT code, r²SCAN single point with band energies (12 atoms, 108 k-points, bands at 4 k-points): 13 s on 4 vCPUs (AMD EPYC).", "Our DFT code, r²SCAN DFPT Γ-point phonons, permittivity and Born charges with their ground state (12 atoms, 200 k-points, further k-points of its own for the field's response): 2.1 min on 16 vCPUs (AMD EPYC).", "pydefect, finite-size charge corrections, 13 runs: 2 to 4 s each on 4 vCPUs (AMD EPYC), summing to 39 s.", "Its runs, timed or not, include those on the perfect crystal, and the semilocal search for the defect's structures."]}}